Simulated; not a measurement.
{"formula": "Ni2Si", "space_group": "P6_3/mmc", "property": "barrier to an atom's migration", "of": {"atom": "Ni", "mechanism": "interstitial", "path": "the easiest"}, "method": {"name": "a search for hops in the learned potential PET-MAD, which gave no path to be calculated in r²SCAN", "program": "UPET 0.3.1 and ASE 3.30", "known_error": "For self-interstitials in our tests, plain r²SCAN was within 0.06 eV of the measured barrier in four pure metals, and 0.8 eV above it in platinum."}, "notes": ["Within one search, any second potential only recalculates the energies, with no atom moved, and its figures aren't given here.", "The remaining notes are on the crystal's structure and ground state.", "A real form can lie above another if it is made at high pressure or temperature. DFT can also misrank two forms, as r²SCAN puts rutile above anatase, and hcp Co above bcc."], "structure": {"cell": {"a": 3.87, "c": 4.926}, "sites": [["Ni", "2a", 0, 0, 0], ["Ni", "2c", "1/3", "2/3", 0.25], ["Si", "2d", "1/3", "2/3", 0.75]], "relaxed_in": "r²SCAN", "starting_structure": "a calculated one from the Materials Project"}, "values": {"barrier_eV": null}, "ground_state": {"method": "r²SCAN", "program": "dft", "energy_above_hull_meV_per_atom": 50, "magnetic_order": "none"}, "notes_on_the_results": {"notes": ["No barrier is given, since the perfect crystal is unstable in the learned potential PET-MAD: relaxed from small random shifts, its atoms end up to 0.3 Å from their sites, and its energy falls by 16 meV per atom, which is too far for the search to follow hops between those sites. That rests on structures that the potential relaxed and DFT didn't.", "The remaining notes are on the crystal's structure and ground state.", "The crystal lies 50 meV per atom above another structure of this formula, a measured one (COD 2310985) in space group Pnma."]}, "run_times": {"this_property": ["The learned potential PET-MAD, relaxations and nudged elastic bands for an interstitial's hops, unfinished (73 atoms): 32 s on 16 vCPUs (AMD EPYC)."]}}